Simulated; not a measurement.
{"series": "Displacing N on a threefold axis, bonded to 3 Si, in Si3N4 (β-Si₃N₄ structure)", "what_changes": "the kick's direction (indexed in hexagonal axes)", "about": "These values are gathered from the members' own records, and the series may have further members that aren't given here. A pair of members is compared in the methods that have both. The methods disagree on it if two put it in opposite orders, each by more than any stated margin, and it's otherwise too close to tell if one is within that margin. Signs are counted likewise. A percentage is null where the mean size is within the margin. Agreement between methods doesn't show that they're right.", "quantities": [{"quantity": "the threshold displacement energy for any lasting damage, in eV", "methods_and_checks": ["Molecular dynamics in r²SCAN, in VASP, from rest, in cells of about 140 to 200 atoms. The damage may be among any of the crystal's elements, and not only the struck one. In crystals of this sort these thresholds haven't been checked against measurements. In oxides, the same method's least thresholds for O came out 60% and 72% under two measured ones."], "members": [{"member": "about 3° off [0 0 0 1], 87° from pointing at a bonded neighbour", "r²SCAN": 16.4}, {"member": "about 3° off [1 1 −2 0], 22° from pointing at a bonded neighbour", "r²SCAN": 31.1}, {"member": "about 3° off [1 0 −1 0], 6° from pointing at a bonded neighbour", "r²SCAN": 44.8}, {"member": "about 3° off [−1 0 1 0], 50° from pointing at a bonded neighbour", "note": "At 14.3 eV a site would count as empty if an atom could fill one only from 0.05 bonds nearer, so the threshold for a vacancy may rest on our rule for an empty site. At 18.8 eV a site would count as empty if an atom could fill one only from 0.05 bonds nearer, so the threshold for a vacancy may rest on our rule for an empty site. The damage at 14.3 eV lies in a narrow window, since the next stronger kick that was tried, 17.2 eV, left none.", "r²SCAN": 13.7}, {"member": "about 3° off the line of one of its bonds, towards that neighbour, 3° from pointing at a bonded neighbour", "note": "At 51.4 eV a site would count as empty if an atom could fill one only from 0.05 bonds nearer, so the threshold for a vacancy may rest on our rule for an empty site. At 56.3 eV one of the 3 sites that count as empty has its own atom only 0.92 bonds away, so there may be one vacancy fewer.", "r²SCAN": 49.1}, {"member": "about 3° off the line of one of its bonds, away from that neighbour, 58° from pointing at a bonded neighbour", "r²SCAN": 16.4}, {"member": "random direction 1, along [−0.01 0.26 −0.26 −1], 64° from pointing at a bonded neighbour", "r²SCAN": 16.4}, {"member": "random direction 2, along [−0.17 −0.01 0.19 −1], 70° from pointing at a bonded neighbour", "r²SCAN": 15.0}, {"member": "random direction 3, along [−0.81 1 −0.19 −0.42], 18° from pointing at a bonded neighbour", "r²SCAN": 31.1}, {"member": "random direction 4, along [−0.73 0.22 0.51 1], 40° from pointing at a bonded neighbour", "note": "In this direction the damage was watched three times as long as in others, since that of one kick had healed, or seemed to change, after the usual time. At 15.7 eV a site would count as empty if an atom could fill one only from 0.05 bonds nearer, so the threshold for a vacancy may rest on our rule for an empty site. At 17.2 eV a site would count as empty if an atom could fill one only from 0.05 bonds nearer, so the threshold for a vacancy may rest on our rule for an empty site. At 20.6 eV a site would count as empty if an atom could fill one only from 0.05 bonds nearer, so the threshold for a vacancy may rest on our rule for an empty site. At 24.8 eV a site would count as empty if an atom could fill one only from 0.05 bonds nearer, so the threshold for a vacancy may rest on our rule for an empty site.", "r²SCAN": 15.0}, {"member": "random direction 5, along [−0.96 1 −0.04 0.97], 15° from pointing at a bonded neighbour", "note": "In this direction the damage was watched three times as long as in others, since that of one kick had healed, or seemed to change, after the usual time. At 46.9 eV a site would count as empty if an atom could fill one only from 0.05 bonds nearer, so the threshold for a vacancy may rest on our rule for an empty site.", "r²SCAN": 44.8}, {"member": "random direction 6, along [0.03 −0.27 0.24 1], 41° from pointing at a bonded neighbour", "r²SCAN": 16.4}]}, {"quantity": "the threshold displacement energy for a vacancy and an interstitial, in eV", "methods_and_checks": ["Molecular dynamics in r²SCAN, in VASP, from rest, in cells of about 140 to 200 atoms. The damage may be among any of the crystal's elements, and not only the struck one. In crystals of this sort these thresholds haven't been checked against measurements. In oxides, the same method's least thresholds for O came out 60% and 72% under two measured ones."], "members": [{"member": "about 3° off [0 0 0 1], 87° from pointing at a bonded neighbour", "r²SCAN": 16.4}, {"member": "about 3° off [1 1 −2 0], 22° from pointing at a bonded neighbour", "r²SCAN": 31.1}, {"member": "about 3° off [1 0 −1 0], 6° from pointing at a bonded neighbour", "r²SCAN": 44.8}, {"member": "about 3° off [−1 0 1 0], 50° from pointing at a bonded neighbour", "note": "At 14.3 eV a site would count as empty if an atom could fill one only from 0.05 bonds nearer, so the threshold for a vacancy may rest on our rule for an empty site. At 18.8 eV a site would count as empty if an atom could fill one only from 0.05 bonds nearer, so the threshold for a vacancy may rest on our rule for an empty site. The damage at 14.3 eV lies in a narrow window, since the next stronger kick that was tried, 17.2 eV, left none.", "r²SCAN": 19.7}, {"member": "about 3° off the line of one of its bonds, towards that neighbour, 3° from pointing at a bonded neighbour", "note": "At 51.4 eV a site would count as empty if an atom could fill one only from 0.05 bonds nearer, so the threshold for a vacancy may rest on our rule for an empty site. At 56.3 eV one of the 3 sites that count as empty has its own atom only 0.92 bonds away, so there may be one vacancy fewer.", "r²SCAN": 53.8}, {"member": "about 3° off the line of one of its bonds, away from that neighbour, 58° from pointing at a bonded neighbour", "r²SCAN": 16.4}, {"member": "random direction 1, along [−0.01 0.26 −0.26 −1], 64° from pointing at a bonded neighbour", "r²SCAN": 16.4}, {"member": "random direction 2, along [−0.17 −0.01 0.19 −1], 70° from pointing at a bonded neighbour", "r²SCAN": 15.0}, {"member": "random direction 3, along [−0.81 1 −0.19 −0.42], 18° from pointing at a bonded neighbour", "r²SCAN": 31.1}, {"member": "random direction 4, along [−0.73 0.22 0.51 1], 40° from pointing at a bonded neighbour", "note": "In this direction the damage was watched three times as long as in others, since that of one kick had healed, or seemed to change, after the usual time. At 15.7 eV a site would count as empty if an atom could fill one only from 0.05 bonds nearer, so the threshold for a vacancy may rest on our rule for an empty site. At 17.2 eV a site would count as empty if an atom could fill one only from 0.05 bonds nearer, so the threshold for a vacancy may rest on our rule for an empty site. At 20.6 eV a site would count as empty if an atom could fill one only from 0.05 bonds nearer, so the threshold for a vacancy may rest on our rule for an empty site. At 24.8 eV a site would count as empty if an atom could fill one only from 0.05 bonds nearer, so the threshold for a vacancy may rest on our rule for an empty site.", "r²SCAN": 31.1}, {"member": "random direction 5, along [−0.96 1 −0.04 0.97], 15° from pointing at a bonded neighbour", "note": "In this direction the damage was watched three times as long as in others, since that of one kick had healed, or seemed to change, after the usual time. At 46.9 eV a site would count as empty if an atom could fill one only from 0.05 bonds nearer, so the threshold for a vacancy may rest on our rule for an empty site.", "r²SCAN": 49.1}, {"member": "random direction 6, along [0.03 −0.27 0.24 1], 41° from pointing at a bonded neighbour", "r²SCAN": 16.4}]}, {"quantity": "the energy stored in the relaxed damage that the weakest damaging kick leaves, in eV", "methods_and_checks": ["Single points in VASP, without spin, on the damage that r²SCAN's molecular dynamics left, relaxed in r²SCAN. The members' damage may be of different kinds. These energies haven't been checked against measurements."], "members": [{"member": "about 3° off [0 0 0 1], 87° from pointing at a bonded neighbour", "r²SCAN": 10.86, "PBEsol": 9.64, "RPBE": 9.87, "HSE06": 10.85}, {"member": "about 3° off [1 1 −2 0], 22° from pointing at a bonded neighbour", "r²SCAN": 9.69, "PBEsol": 8.85, "RPBE": 8.87, "HSE06": 9.73}, {"member": "about 3° off [1 0 −1 0], 6° from pointing at a bonded neighbour", "r²SCAN": 8.6, "PBEsol": 7.74, "RPBE": 7.91, "HSE06": 8.45}, {"member": "about 3° off [−1 0 1 0], 50° from pointing at a bonded neighbour", "note": "At 14.3 eV a site would count as empty if an atom could fill one only from 0.05 bonds nearer, so the threshold for a vacancy may rest on our rule for an empty site. At 18.8 eV a site would count as empty if an atom could fill one only from 0.05 bonds nearer, so the threshold for a vacancy may rest on our rule for an empty site. The damage at 14.3 eV lies in a narrow window, since the next stronger kick that was tried, 17.2 eV, left none.", "r²SCAN": 6.24, "PBEsol": 5.69, "RPBE": 5.84, "HSE06": 6.08}, {"member": "about 3° off the line of one of its bonds, towards that neighbour, 3° from pointing at a bonded neighbour", "note": "At 51.4 eV a site would count as empty if an atom could fill one only from 0.05 bonds nearer, so the threshold for a vacancy may rest on our rule for an empty site. At 56.3 eV one of the 3 sites that count as empty has its own atom only 0.92 bonds away, so there may be one vacancy fewer.", "r²SCAN": 6.24, "PBEsol": 5.68, "RPBE": 5.83, "HSE06": 6.08}, {"member": "about 3° off the line of one of its bonds, away from that neighbour, 58° from pointing at a bonded neighbour", "r²SCAN": 8.47, "PBEsol": 7.76, "RPBE": 7.79, "HSE06": 8.44}, {"member": "random direction 1, along [−0.01 0.26 −0.26 −1], 64° from pointing at a bonded neighbour", "r²SCAN": 8.38, "PBEsol": 7.78, "RPBE": 7.75, "HSE06": 8.41}, {"member": "random direction 2, along [−0.17 −0.01 0.19 −1], 70° from pointing at a bonded neighbour", "r²SCAN": 8.39, "PBEsol": 7.79, "RPBE": 7.76, "HSE06": 8.42}, {"member": "random direction 3, along [−0.81 1 −0.19 −0.42], 18° from pointing at a bonded neighbour", "r²SCAN": 9.64, "PBEsol": 8.9, "RPBE": 9.23, "HSE06": 9.49}, {"member": "random direction 4, along [−0.73 0.22 0.51 1], 40° from pointing at a bonded neighbour", "note": "In this direction the damage was watched three times as long as in others, since that of one kick had healed, or seemed to change, after the usual time. At 15.7 eV a site would count as empty if an atom could fill one only from 0.05 bonds nearer, so the threshold for a vacancy may rest on our rule for an empty site. At 17.2 eV a site would count as empty if an atom could fill one only from 0.05 bonds nearer, so the threshold for a vacancy may rest on our rule for an empty site. At 20.6 eV a site would count as empty if an atom could fill one only from 0.05 bonds nearer, so the threshold for a vacancy may rest on our rule for an empty site. At 24.8 eV a site would count as empty if an atom could fill one only from 0.05 bonds nearer, so the threshold for a vacancy may rest on our rule for an empty site.", "r²SCAN": 6.24, "PBEsol": 5.68, "RPBE": 5.84, "HSE06": 6.08}, {"member": "random direction 5, along [−0.96 1 −0.04 0.97], 15° from pointing at a bonded neighbour", "note": "In this direction the damage was watched three times as long as in others, since that of one kick had healed, or seemed to change, after the usual time. At 46.9 eV a site would count as empty if an atom could fill one only from 0.05 bonds nearer, so the threshold for a vacancy may rest on our rule for an empty site.", "r²SCAN": 6.24, "PBEsol": 5.68, "RPBE": 5.83, "HSE06": 6.08}, {"member": "random direction 6, along [0.03 −0.27 0.24 1], 41° from pointing at a bonded neighbour", "r²SCAN": 8.59, "PBEsol": 7.73, "RPBE": 7.9, "HSE06": 8.44}], "agreement": {"margin": 0.2, "all methods": {"on_each_member's_sign": {"agree": 12, "disagree": 0}, "on_each_pair's_order": {"agree": 49, "disagree": 1, "too_close_to_tell": 16}}, "PBEsol against r²SCAN": {"on_each_member's_sign": {"agree": 12, "disagree": 0}, "on_each_pair's_order": {"agree": 49, "disagree": 0, "too_close_to_tell": 17}, "mean_difference": -0.722, "mean_absolute_difference_as_percent_of_the_mean_size": 8.9, "mean_absolute_difference_in_changes_between_members_as_percent_of_their_mean_size": 11.9}, "RPBE against r²SCAN": {"on_each_member's_sign": {"agree": 12, "disagree": 0}, "on_each_pair's_order": {"agree": 49, "disagree": 0, "too_close_to_tell": 17}, "mean_difference": -0.597, "mean_absolute_difference_as_percent_of_the_mean_size": 7.3, "mean_absolute_difference_in_changes_between_members_as_percent_of_their_mean_size": 12.2}, "HSE06 against r²SCAN": {"on_each_member's_sign": {"agree": 12, "disagree": 0}, "on_each_pair's_order": {"agree": 49, "disagree": 0, "too_close_to_tell": 17}, "mean_difference": -0.0858, "mean_absolute_difference_as_percent_of_the_mean_size": 1.3, "mean_absolute_difference_in_changes_between_members_as_percent_of_their_mean_size": 5.4}}}]}